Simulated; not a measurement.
{"formula": "BaAl2GeSi", "space_group": "P3m1", "property": "band gap", "method": {"name": "HSE06, without phonons or spin–orbit coupling", "program": "dft", "known_error": "In our tests HSE06 closed several narrow gaps, of up to 0.3 eV, and an optical one of 0.75 eV. A zero can also be false where the real crystal has a lower symmetry."}, "values": {"band_gap_eV": 0.0}, "structure": {"cell": {"a": 4.261, "c": 7.805}, "sites": [["Ba", "1a", 0, 0, 0], ["Al", "1b", "1/3", "2/3", 0.3781], ["Al", "1c", "2/3", "1/3", 0.6183], ["Ge", "1b", "1/3", "2/3", 0.7153], ["Si", "1c", "2/3", "1/3", 0.2885]], "relaxed_in": "r²SCAN", "starting_structure": "a calculated one from the Open Quantum Materials Database"}, "ground_state": {"method": "r²SCAN", "program": "dft", "energy_above_hull_meV_per_atom": 23, "band_gap_eV": 0.0, "magnetic_order": "none"}, "notes_on_the_results": {"notes": ["The valence and conduction bands overlap, by at least 0.12 eV."]}, "run_times": {"this_property": ["HSE06 single point with band energies (5 atoms, 196 k-points, bands at 5 k-points): 21 s on 16 vCPUs (AMD EPYC)."]}}